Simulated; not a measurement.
{"subject": "A step of wet etching: the Si–C bond of SiF₃–CH₂CH₂SiH₃, attacked in water by HF, with 3 further water molecules", "context": "The cluster is a free molecule that stands for one site of SiC or SiCO, with no lattice to hold it. The etchant is met in dilute HF. Clusters and etchants are crossed systematically, so this needn't be a workable etch, and one step's rate isn't a film's etch rate.", "cluster_smiles": "F[Si:1](F)(F)[CH2:2]C[SiH3]", "etchant_smiles": "[FH:3]", "numbered_atoms": "1 is the centre, 2 leaves it, and 3 or an atom like it attacks. Protons on N, O, S and halogens are free to move, so the names are of the starting forms.", "total_charge": 0, "method": {"search": "A learned potential (OrbMol-v2), with a correction for the solvent that we fitted to DFT, searched at random for the complexes, intermediates and saddles, with protons passing directly or by way of the other molecules. It kept only paths on which the named etchant breaks the named bond, though a water may bind the centre too, and which leave the cluster's other bonds whole. So an attack by another of the molecules, on another bond or on a capping group may be faster. Most of that search ran on a quicker network that we taught to copy the potential, which then refined the lowest. All structures are closed shells, so no path by way of radicals, or of the solid's own electrons and holes, was searched.", "structures_and_vibrations": "B3LYP-D4 in PySCF, in a C-PCM continuum of water with SMD's radii (but at least 2 Å for metals), then converged the lowest candidates, followed each saddle downhill to both its ends by relaxations in short steps, and gave the vibrations, by differences of its forces. Its basis is def2-SVP on H to F, and def2-TZVP on heavier atoms without the main groups' f functions, with diffuse functions on N, chalcogens and halogens. Every structure, vibration and energy here is from DFT or beyond. ", "energies": "Final energies are single points by PySCF, in the def2-TZVPD basis with density fitting, in SMD's continuum of water at 25 °C, with SMD18's radii for Br and I and at least 2 Å for each metal. Elements past Kr have def2's scalar-relativistic core potentials, and there is no other relativity, no spin–orbit coupling and no counterpoise correction. The second continuum is C-PCM, with 1.2 times the van der Waals radii (1.32 Å for H, and at least 2.4 Å for metals) and no surface tensions. The values in a vacuum are on the same structures. There most ions with two or more negative charges don't bind their last electrons, which only the basis holds in. CCSD(T) is a composite estimate of its basis limit in a vacuum, with ωB97M-V's solvation energy added: Hartree–Fock in quadruple zeta, MP2's correlation extrapolated from triple and quadruple zeta (both by PySCF), and Psi4's DLPNO-CCSD(T) less its local MP2 in triple zeta, with its normal cut-offs, but for a tight one on pairs and looser ones on triples. The bases are jun-cc-pV(n+d)Z for H, B to F and Al to Cl, cc-pwCVnZ for the d block, and aug-cc-pwCVnZ less its highest diffuse shell for the heavier p block, with core potentials from Cu on. The d block's outer cores and the heavier p block's d shells are correlated, and other cores are frozen. On 14 small reactions of ours, the local approximation was 0.014 eV (0.6% of their mean size) from canonical CCSD(T) on average, and at most 0.04 eV (3%), and bound every complex a little too weakly.", "charges_and_bond_orders": "Charges, Wiberg's bond orders (both in intrinsic atomic orbitals) and frontier levels are ωB97M-V's in SMD. Atoms are numbered by their lines in that point's own structure, and angles are in degrees.", "free_energies": "A free energy adds to each method's energy the zero-point and thermal terms of a rigid rotor and harmonic oscillator, with Grimme's free-rotor entropy for soft modes, at 1 mol/L. Each state is the lowest arrangement that was found for it, with no symmetry number or entropy of conformers, so values are for one bond. Changes of conformer and of hydrogen bonds, the moves of protons away from an intermediate's centre or within the reactants' and products' complexes, and a metal's uptake of water are all taken to be fast.", "barriers_and_rates": "The barrier is the largest rise in free energy along the path, from the separate reactants, their complex, or any intermediate that is reached before that rise's top. B3LYP-D4, with estimated thermal terms, judges which minima off the path are so reached. But where such a minimum seemed deep enough to raise the barrier, and its way in lay within about 30 kJ/mol of that top, ωB97M-V at 25 °C settles it for all methods. Every method's barrier is along the path that is lowest by ωB97M-V, which needn't be its own lowest. Rates are Eyring's, with no tunnelling or recrossing. The continuum is that of pure water at 25 °C at every temperature, which is a rough stand-in for a hot or concentrated bath, and its own entropy is counted in the energy. Bringing molecules together costs a gas's entropy here, so a barrier from the separate reactants probably grows too fast with temperature, by roughly 15 kJ/mol in 100 K, and these rates give no reliable activation energy."}, "known_errors": "These calculations missed their check against measurements, in every method. On 31 measured rates of molecules in water, ωB97M-V's barriers are 13 kJ/mol (17%) off on average, which is over a hundredfold in rate. It orders 49 of 53 clearly different pairs of molecules' rates rightly, but its differences are about as far off as the measured ones are large. Against 19 etch rates of Si, Ge and their compounds, each taken as one site's barrier, it's 27 kJ/mol (30%) off, and orders only 16 of 21 clear pairs rightly, so it doesn't predict selectivities. Its 22 activation energies are 30 kJ/mol (51%) too low on average. No molecule tested an oxidation, fluoride's attack on Si, or any bond of Si or Ge but Si–O, and nothing tested HfO₂, ZrO₂, a low-k film or any III–V compound but AlN. In our own tests, three new searches in place of the one, with an earlier and less thorough way of following them up, moved 102 barriers by 4 kJ/mol (6%) on average, 13 of them by over 10, and by at most 26. Converging and vibrating the structures again in a triple-zeta basis on every atom moved 21 smaller cases' barriers by 1.2 kJ/mol (1.4%) on average, and by at most 4. The forces leave out the grid's response. Adding it, on a finer grid, moved 34 structures' free energies by 0.3 kJ/mol on average (0.4% of a typical barrier), and by at most 3.", "separate_reactants": {"about": "The zero of every level is the cluster alone at 1 mol/L, and the etchant together with its waters at 1 mol/L, each in the continuum.", "cluster": {"centre": "Si2", "centre's_charge": 2.04, "centre's_neighbours": [{"atoms": "Si2–C5", "group": "CH₂(C), which leaves", "length_ang": 1.825, "bond_order": 0.82, "charge": -0.77}, {"atoms": "Si2–F1", "group": "F", "length_ang": 1.599, "bond_order": 0.66, "charge": -0.57, "hydrogen_bonds_accepted": 0, "angle_from_the_leaving_atom": 113}, {"atoms": "Si2–F3", "group": "F", "length_ang": 1.599, "bond_order": 0.66, "charge": -0.57, "hydrogen_bonds_accepted": 0, "angle_from_the_leaving_atom": 114}, {"atoms": "Si2–F4", "group": "F", "length_ang": 1.6, "bond_order": 0.66, "charge": -0.57, "hydrogen_bonds_accepted": 0, "angle_from_the_leaving_atom": 113}], "highest_filled_eV": -10.532, "lowest_empty_eV": 0.855}, "etchant_with_its_waters": {"molecules": "HF + 3 H₂O", "highest_filled_eV": -11.694}}, "mechanism": "associative: the centre takes a new group, and the bond breaks afterwards", "lowest_path_found": [{"point": "the reactants' complex", "molecules": "Si₂C₂H₇F₃ + HF + 3 H₂O", "free_energy_at_25_C_kJ_per_mol": {"ωB97M-V": 30.2, "PBE0-D3(BJ)": 30.5, "r²SCAN-D4": 29.1, "LC-ωPBE-D3(BJ)": 31.1, "CCSD(T)": 33.8, "ωB97M-V in C-PCM": 37.5}, "energy_without_thermal_terms_by_ωB97M-V_kJ_per_mol": -20.2, "centre": "Si2", "centre's_charge": 2.02, "centre's_neighbours": [{"atoms": "Si2–C5", "group": "CH₂(C), which leaves", "length_ang": 1.826, "bond_order": 0.81, "charge": -0.76}, {"atoms": "Si2–F1", "group": "F", "length_ang": 1.598, "bond_order": 0.65, "charge": -0.57, "hydrogen_bonds_accepted": 0, "angle_from_the_leaving_atom": 114}, {"atoms": "Si2–F3", "group": "F", "length_ang": 1.598, "bond_order": 0.66, "charge": -0.57, "hydrogen_bonds_accepted": 0, "angle_from_the_leaving_atom": 115}, {"atoms": "Si2–F4", "group": "F", "length_ang": 1.604, "bond_order": 0.65, "charge": -0.58, "hydrogen_bonds_accepted": 0, "angle_from_the_leaving_atom": 111}]}, {"point": "saddle 1", "what": "Between the two ends of its descents, Si2–F8 forms, H19 moves from O10 to O9 and H22 moves from F8 to O10.", "unstable_mode_per_cm": "178i", "that_mode_mostly_changes": ["Si2–F8", "F8–H22"], "free_energy_at_25_C_kJ_per_mol": {"ωB97M-V": 45.2, "PBE0-D3(BJ)": 49.3, "r²SCAN-D4": 39.8, "LC-ωPBE-D3(BJ)": 48.8, "CCSD(T)": 56.4, "ωB97M-V in C-PCM": 58.6}, "energy_without_thermal_terms_by_ωB97M-V_kJ_per_mol": -13.4, "centre": "Si2", "centre's_charge": 1.98, "centre's_neighbours": [{"atoms": "Si2–C5", "group": "CH₂(C), which leaves", "length_ang": 1.847, "bond_order": 0.8, "charge": -0.74}, {"atoms": "Si2–F1", "group": "F", "length_ang": 1.609, "bond_order": 0.64, "charge": -0.58, "hydrogen_bonds_accepted": 0, "angle_from_the_leaving_atom": 120}, {"atoms": "Si2–F3", "group": "F", "length_ang": 1.608, "bond_order": 0.65, "charge": -0.58, "hydrogen_bonds_accepted": 0, "angle_from_the_leaving_atom": 120}, {"atoms": "Si2–F4", "group": "F", "length_ang": 1.638, "bond_order": 0.59, "charge": -0.61, "hydrogen_bonds_accepted": 0, "angle_from_the_leaving_atom": 104}, {"atoms": "Si2–F8", "group": "F", "length_ang": 2.296, "bond_order": 0.18, "charge": -0.6, "hydrogen_bonds_accepted": 2, "angle_from_the_leaving_atom": 83}], "other_changing_bonds": [{"atoms": "F8–H22", "length_ang": 1.264, "bond_order": 0.3}, {"atoms": "O9–H19", "length_ang": 1.527, "bond_order": 0.19}, {"atoms": "O10–H19", "length_ang": 1.033, "bond_order": 0.64}, {"atoms": "O10–H22", "length_ang": 1.109, "bond_order": 0.52}]}, {"point": "intermediate 1", "what": "an adduct", "molecules": "Si₂C₂H₇F₄⁻ + H₃O⁺ + 2 H₂O", "free_energy_at_25_C_kJ_per_mol": {"ωB97M-V": 25.2, "PBE0-D3(BJ)": 28.6, "r²SCAN-D4": 23.3, "LC-ωPBE-D3(BJ)": 26.3, "CCSD(T)": 34.5, "ωB97M-V in C-PCM": 40.3}, "energy_without_thermal_terms_by_ωB97M-V_kJ_per_mol": -36.9, "centre": "Si2", "centre's_charge": 1.96, "centre's_neighbours": [{"atoms": "Si2–C5", "group": "CH₂(C), which leaves", "length_ang": 1.868, "bond_order": 0.75, "charge": -0.74}, {"atoms": "Si2–F1", "group": "F", "length_ang": 1.657, "bond_order": 0.58, "charge": -0.59, "hydrogen_bonds_accepted": 1, "angle_from_the_leaving_atom": 120}, {"atoms": "Si2–F3", "group": "F", "length_ang": 1.64, "bond_order": 0.61, "charge": -0.6, "hydrogen_bonds_accepted": 0, "angle_from_the_leaving_atom": 123}, {"atoms": "Si2–F4", "group": "F", "length_ang": 1.699, "bond_order": 0.52, "charge": -0.65, "hydrogen_bonds_accepted": 0, "angle_from_the_leaving_atom": 95}, {"atoms": "Si2–F8", "group": "F", "length_ang": 1.775, "bond_order": 0.44, "charge": -0.61, "hydrogen_bonds_accepted": 1, "angle_from_the_leaving_atom": 93}]}, {"point": "saddle 2", "what": "Between the two ends of its descents, Si2–O9 forms, Si2–C5 breaks, H21 moves from O9 to C5 and H23 moves from O10 to O9.", "unstable_mode_per_cm": "1156i", "that_mode_mostly_changes": ["O9–H21", "C5–H21"], "free_energy_at_25_C_kJ_per_mol": {"ωB97M-V": 136.6, "PBE0-D3(BJ)": 133.9, "r²SCAN-D4": 118.7, "LC-ωPBE-D3(BJ)": 136.4, "CCSD(T)": 146.2, "ωB97M-V in C-PCM": 145.1}, "energy_without_thermal_terms_by_ωB97M-V_kJ_per_mol": 86.2, "centre": "Si2", "centre's_charge": 2.03, "centre's_neighbours": [{"atoms": "Si2–C5", "group": "CH₃(C), which leaves", "length_ang": 2.052, "bond_order": 0.43, "charge": -0.67}, {"atoms": "Si2–F1", "group": "F", "length_ang": 1.624, "bond_order": 0.62, "charge": -0.59, "hydrogen_bonds_accepted": 0, "angle_from_the_leaving_atom": 114}, {"atoms": "Si2–F3", "group": "F", "length_ang": 1.625, "bond_order": 0.62, "charge": -0.59, "hydrogen_bonds_accepted": 0, "angle_from_the_leaving_atom": 134}, {"atoms": "Si2–F4", "group": "F", "length_ang": 1.66, "bond_order": 0.55, "charge": -0.62, "hydrogen_bonds_accepted": 0, "angle_from_the_leaving_atom": 86}, {"atoms": "Si2–F8", "group": "F", "length_ang": 1.673, "bond_order": 0.53, "charge": -0.6, "hydrogen_bonds_accepted": 1, "angle_from_the_leaving_atom": 87}, {"atoms": "Si2–O9", "group": "OH₂", "length_ang": 2.97, "bond_order": 0, "charge": -0.69, "hydrogen_bonds_accepted": 1, "angle_from_the_leaving_atom": 60}], "other_changing_bonds": [{"atoms": "C5–H21", "length_ang": 1.326, "bond_order": 0.47}, {"atoms": "O9–H21", "length_ang": 1.343, "bond_order": 0.3}]}, {"point": "the products' complex", "molecules": "SiH₂OF₄ + SiC₂H₈ + 2 H₂O", "free_energy_at_25_C_kJ_per_mol": {"ωB97M-V": -78.8, "PBE0-D3(BJ)": -67.8, "r²SCAN-D4": -81.4, "LC-ωPBE-D3(BJ)": -73.5, "CCSD(T)": -78.9, "ωB97M-V in C-PCM": -72.2}, "energy_without_thermal_terms_by_ωB97M-V_kJ_per_mol": -131.6, "centre": "Si2", "centre's_charge": 2.09, "centre's_neighbours": [{"atoms": "Si2–C5", "group": "CH₃(C), which leaves", "length_ang": 4.357, "bond_order": 0, "charge": -0.47}, {"atoms": "Si2–F1", "group": "F", "length_ang": 1.621, "bond_order": 0.61, "charge": -0.59, "hydrogen_bonds_accepted": 0}, {"atoms": "Si2–F3", "group": "F", "length_ang": 1.622, "bond_order": 0.61, "charge": -0.6, "hydrogen_bonds_accepted": 0}, {"atoms": "Si2–F4", "group": "F", "length_ang": 1.619, "bond_order": 0.61, "charge": -0.59, "hydrogen_bonds_accepted": 0}, {"atoms": "Si2–F8", "group": "F", "length_ang": 1.66, "bond_order": 0.57, "charge": -0.62, "hydrogen_bonds_accepted": 0}, {"atoms": "Si2–O9", "group": "OH₂", "length_ang": 1.814, "bond_order": 0.47, "charge": -0.73, "hydrogen_bonds_accepted": 0}]}], "barrier": {"at_25_C_kJ_per_mol": {"ωB97M-V": 136.6, "PBE0-D3(BJ)": 133.9, "r²SCAN-D4": 118.7, "LC-ωPBE-D3(BJ)": 136.4, "CCSD(T)": 146.2, "ωB97M-V in C-PCM": 145.1}, "range_over_the_methods_kJ_per_mol": 27.5, "that_range_as_percent_of_ωB97M-V's_barrier": 20, "by_ωB97M-V_it_runs": "from the separate reactants to saddle 2", "its_parts_by_ωB97M-V_kJ_per_mol": {"energy_in_a_vacuum": 119.5, "the_continuum": -33.3, "zero_point_energy": -1.3, "thermal_enthalpy": 0.2, "minus_T_times_entropy": 51.4}, "the_same_rise_by_the_structures'_B3LYP-D4_kJ_per_mol": 150.7}, "rates": [{"celsius": 25, "barrier_by_ωB97M-V_kJ_per_mol": 136.6, "log10_of_the_rate_per_second_with_1_mol_per_L_of_etchant": {"ωB97M-V": -11.1, "PBE0-D3(BJ)": -10.7, "r²SCAN-D4": -8.0, "LC-ωPBE-D3(BJ)": -11.1, "CCSD(T)": -12.8, "ωB97M-V in C-PCM": -12.6}, "log10_of_the_dilute_rate_constant_from_the_separate_reactants_by_ωB97M-V_L_per_mol_s": -11.1}, {"celsius": 80, "barrier_by_ωB97M-V_kJ_per_mol": 146.5, "log10_of_the_rate_per_second_with_1_mol_per_L_of_etchant": {"ωB97M-V": -8.8, "PBE0-D3(BJ)": -8.4, "r²SCAN-D4": -6.2, "LC-ωPBE-D3(BJ)": -8.8, "CCSD(T)": -10.2, "ωB97M-V in C-PCM": -10.1}}], "net_reaction": {"about": "That bond's reaction with the neutral reagent, between separate molecules in the continuum with no explicit water, each at 1 mol/L but for water, which is pure. Against eight measured equilibria, ωB97M-V's net reactions are 28 kJ/mol (109%) too favourable for the four in which HF replaces a borate's OH, and 6 (47%) off on average for the rest. Against the NBS tables (Wagman et al., J. Phys. Chem. Ref. Data 11, Suppl. 2, 1982), ωB97M-V in SMD hydrates a lone HF 14 kJ/mol (43%) too weakly, and a water 4 kJ/mol (16%) too strongly, which by itself makes the side with HF too high.", "smiles": "F + F[Si](F)(F)CC[SiH3] >> CC[SiH3] + F[Si](F)(F)F", "free_energy_at_25_C_kJ_per_mol": {"ωB97M-V": -104.4, "PBE0-D3(BJ)": -98.1, "r²SCAN-D4": -112.9, "LC-ωPBE-D3(BJ)": -96.1, "CCSD(T)": -110.4, "ωB97M-V in C-PCM": -109.4}, "energy_without_thermal_terms_by_ωB97M-V_kJ_per_mol": -99.5}, "other_saddles_or_held_points": {"about": "These are the structures' own B3LYP-D4 energies, with no thermal terms, above the reactants' complex. None is on the paths above.", "list": [{"between": ["an adduct", "an adduct"], "is_a_saddle": true, "energy_kJ_per_mol": 38.7, "changing_bonds_ang": ["Si–F 2.13", "F–H 1.13", "O–H 1.22"]}, {"between": ["the reactants' complex", "an adduct"], "is_a_saddle": true, "energy_kJ_per_mol": 46.7, "changing_bonds_ang": ["Si–F 2.35", "Si–O 1.98", "F–H 1.05", "O–H 1.33"]}, {"between": ["the products' complex", "an adduct"], "is_a_saddle": true, "energy_kJ_per_mol": 133.1, "changing_bonds_ang": ["Si–C 2.17", "C–H 1.40", "O–H 1.25"]}]}, "starts_in_the_search": 8407, "series": ["SiF₃ bound to a bridging C, in which what changes is the group that leaves", "SiF₃–CH₂CH₂SiH₃ with each etchant"], "structures_ang": {"the separate cluster": ["F 0.059 -1.820 2.422", "Si 0.938 -0.571 1.947", "F 1.244 0.261 3.278", "F 2.342 -1.196 1.503", "C 0.139 0.411 0.633", "C -0.160 -0.407 -0.647", "Si -0.964 0.615 -2.005", "H -0.785 0.840 1.060", "H 0.802 1.268 0.416", "H -0.828 -1.255 -0.419", "H 0.766 -0.844 -1.056", "H -1.222 -0.224 -3.205", "H -0.077 1.743 -2.395", "H -2.255 1.181 -1.533"], "the reactants' complex": ["F 2.409 1.614 0.994", "Si 0.927 1.791 1.565", "F 0.400 3.205 1.041", "F 1.141 2.002 3.140", "C -0.188 0.385 1.226", "C 0.400 -0.971 1.684", "Si -0.795 -2.410 1.496", "F -1.489 1.977 -1.981", "O 1.117 -0.831 -2.027", "O 0.906 1.814 -1.731", "O -1.624 -0.798 -2.315", "H -1.137 0.606 1.747", "H -0.424 0.376 0.151", "H 0.700 -0.932 2.746", "H 1.316 -1.206 1.116", "H -0.160 -3.675 1.949", "H -2.016 -2.171 2.310", "H -1.212 -2.571 0.078", "H 1.100 0.840 -1.851", "H 1.367 -1.264 -1.197", "H 1.397 2.279 -2.427", "H -0.471 1.948 -1.886", "H -2.062 -1.220 -1.560", "H -1.738 0.163 -2.169", "H 0.137 -0.952 -2.100"], "saddle 1": ["F 1.490 2.387 1.126", "Si -0.051 2.157 1.529", "F -0.989 3.368 1.041", "F 0.077 2.597 3.102", "C -0.730 0.441 1.605", "C 0.318 -0.661 1.322", "Si -0.407 -2.392 1.336", "F -0.107 1.785 -0.736", "O 0.791 -1.334 -2.463", "O 1.838 0.875 -1.739", "O -1.594 -0.185 -1.875", "H -1.155 0.312 2.614", "H -1.572 0.370 0.899", "H 1.134 -0.623 2.063", "H 0.789 -0.509 0.338", "H 0.633 -3.406 1.016", "H -0.982 -2.716 2.670", "H -1.498 -2.502 0.331", "H 1.507 -0.034 -2.103", "H -0.149 -1.045 -2.313", "H 2.113 1.417 -2.499", "H 0.952 1.346 -1.266", "H -2.090 -0.666 -1.195", "H -1.174 0.567 -1.399", "H 0.855 -1.551 -3.406"], "intermediate 1": ["F 1.505 2.287 -0.034", "Si 2.293 0.829 -0.032", "F 3.814 0.789 0.580", "F 2.922 1.206 -1.565", "C 1.394 -0.707 -0.597", "C 0.040 -0.369 -1.272", "Si -0.855 -1.882 -1.921", "F 1.728 0.657 1.642", "O -1.223 2.682 0.594", "O -0.738 0.838 2.292", "O -2.004 -1.349 1.840", "H 1.228 -1.385 0.255", "H 2.042 -1.243 -1.311", "H 0.184 0.331 -2.113", "H -0.632 0.143 -0.563", "H -2.159 -1.523 -2.542", "H -1.121 -2.840 -0.811", "H -0.032 -2.587 -2.941", "H 0.238 0.699 2.097", "H -1.818 2.410 -0.123", "H -0.333 2.708 0.192", "H -1.037 1.562 1.621", "H -1.236 -0.035 2.081", "H -2.752 -1.208 1.236", "H -1.449 -2.012 1.396"], "saddle 2": ["F 1.644 -0.790 -3.111", "Si 1.536 -0.880 -1.493", "F 2.008 -2.331 -0.934", "F 3.046 -0.230 -1.259", "C 0.822 0.825 -0.604", "C -0.628 1.119 -0.192", "Si -1.143 2.908 -0.453", "F -0.055 -1.393 -1.563", "O 1.470 -0.675 1.469", "O -0.758 -1.533 2.518", "O -2.032 -2.260 0.230", "H 1.554 1.524 -0.166", "H 0.939 1.067 -1.685", "H -1.326 0.477 -0.749", "H -0.769 0.878 0.874", "H -2.552 3.101 -0.024", "H -0.275 3.824 0.334", "H -1.025 3.279 -1.888", "H -1.389 -1.956 -0.439", "H 1.854 -0.005 2.060", "H 1.193 -0.066 0.304", "H -0.629 -2.329 3.057", "H 0.619 -1.002 1.912", "H -2.824 -1.722 0.074", "H -1.281 -1.829 1.728"], "the products' complex": ["F 2.732 -2.825 0.463", "Si 2.165 -1.594 -0.426", "F 1.571 -1.751 -1.927", "F 2.058 -0.166 0.328", "C -0.175 1.887 -1.605", "C -0.227 2.676 -0.289", "Si -1.299 1.917 1.052", "F 3.677 -1.256 -1.021", "O 0.509 -2.052 0.156", "O -1.655 -1.321 -1.052", "O 0.105 -1.969 2.709", "H -1.182 1.747 -2.034", "H 0.436 2.405 -2.362", "H 0.789 2.803 0.125", "H -0.609 3.697 -0.470", "H -1.336 2.797 2.251", "H -2.697 1.735 0.573", "H -0.792 0.587 1.477", "H -0.435 -2.703 3.044", "H 0.325 -2.034 1.156", "H 0.265 0.888 -1.458", "H -1.526 -0.547 -1.625", "H -0.321 -1.737 -0.341", "H -0.400 -1.166 2.922", "H -1.977 -2.020 -1.644"]}, "run_times": ["search by a learned potential (OrbMol-v2) plus a model of solvation (25 atoms): 937 s on 32 vCPUs (AMD EPYC).", "convergence of saddles, with the descents to their ends, by B3LYP-D4 in C-PCM water, in PySCF, 4 runs (25 atoms): 588 to 1,009 s each on 8 vCPUs (AMD EPYC, Intel Xeon).", "relaxation of the lowest candidates by B3LYP-D4 in C-PCM water, in PySCF, 4 runs (25 atoms): 283 to 672 s each on 8 vCPUs (AMD EPYC, Intel Xeon).", "vibrations by B3LYP-D4 in C-PCM water, in PySCF, 7 runs (14 to 25 atoms): 145 to 867 s each on 16 vCPUs (AMD EPYC, Intel Xeon).", "def2-TZVPD single points in PySCF, in four functionals in SMD water, and in ωB97M-V also in C-PCM and a vacuum, 12 runs (2 to 25 atoms): 11 to 866 s each on 4 vCPUs (AMD EPYC, Intel Xeon).", "search by a learned potential (OrbMol-v2) plus a model of solvation, 3 runs (11 to 14 atoms): 21 to 238 s each on 16 vCPUs (AMD EPYC).", "relaxation of the lowest candidates by B3LYP-D4 in C-PCM water, in PySCF, 5 runs (2 to 14 atoms): 12 to 117 s each on 4 vCPUs (AMD EPYC, Intel Xeon).", "vibrations by B3LYP-D4 in C-PCM water, in PySCF, 4 runs (2 to 11 atoms): 7 to 139 s each on 4 vCPUs (AMD EPYC).", "search by a learned potential (OrbMol-v2) plus a model of solvation, 2 runs (2 to 5 atoms): 11 to 22 s each on 4 vCPUs (AMD EPYC, Intel Xeon)."]}